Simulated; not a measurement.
{"series": "cyclo[CH(O)CH2CH2CHCHCH2CH2CH]* + O* → cyclo[C(O)CH2CH2CHCHCH2CH2CH]* + OH*, on the clean faces of conductors", "what_changes": "the face", "about": "These values are gathered from the members' own records, and the series may have further members that aren't given here. A pair of members is compared in the methods that have both. The methods disagree on it if two put it in opposite orders, each by more than any stated margin, and it's otherwise too close to tell if one is within that margin. Signs are counted likewise. A percentage is null where the mean size is within the margin. Agreement between methods doesn't show that they're right.", "quantities": [{"quantity": "the reaction's energy, in eV", "methods_and_checks": ["Plane-wave PAW DFT. rev-vdW-DF2 made the structures and vibrations, from starts that learned potentials proposed, and r²SCAN+rVV10, optB88-vdW and RPBE are single points on those structures. optB88-vdW is close kin to rev-vdW-DF2, so their agreement shows little, and RPBE has no dispersion, so it binds large fragments too weakly. A star marks what is adsorbed. Each fragment is alone in its cell on a clean face, where a film that grows is crowded and rough. Energies are electronic, with no zero-point energy unless they say so. Against 9 binding energies of H, O and small molecules on Ru, Rh and Ir, derived from measurements, the mean absolute error was 0.33 eV (29% of the mean size) in rev-vdW-DF2, 0.49 (43%) in r²SCAN+rVV10, 0.33 (29%) in optB88-vdW and 0.29 (25%) in RPBE. In rev-vdW-DF2, all of them were too strong. RPBE's error is mostly that of NH₃ and two alkanes, which it binds too weakly or not at all. In rev-vdW-DF2, 7 differences between them of over 0.2 eV (0.61 on average) were 25% off, and 100% had the right sign. So rev-vdW-DF2 missed our pass mark (0.2 eV and 25%, with differences under 50% off and 85% right in sign). Trends between faces are barely tested. No measured case had a halogen, a precursor or a large ligand, or was on Mo or a compound."], "members": [{"member": "Cu(111)", "rev-vdW-DF2": -0.85, "r²SCAN+rVV10": -0.91, "optB88-vdW": -0.83, "RPBE": -0.54}, {"member": "Pt(111)", "rev-vdW-DF2": -0.85, "r²SCAN+rVV10": -0.85, "optB88-vdW": -0.87, "RPBE": -1.05}], "agreement": {"margin": 0.05, "all methods but RPBE": {"on_each_member's_sign": {"agree": 2, "disagree": 0}, "on_each_pair's_order": {"agree": 0, "disagree": 0, "too_close_to_tell": 1}}, "all methods": {"on_each_member's_sign": {"agree": 2, "disagree": 0}, "on_each_pair's_order": {"agree": 0, "disagree": 1}}, "r²SCAN+rVV10 against rev-vdW-DF2": {"on_each_member's_sign": {"agree": 2, "disagree": 0}, "on_each_pair's_order": {"agree": 0, "disagree": 0, "too_close_to_tell": 1}, "mean_difference": -0.03, "mean_absolute_difference_as_percent_of_the_mean_size": 3.5, "mean_absolute_difference_in_changes_between_members_as_percent_of_their_mean_size": null}, "optB88-vdW against rev-vdW-DF2": {"on_each_member's_sign": {"agree": 2, "disagree": 0}, "on_each_pair's_order": {"agree": 0, "disagree": 0, "too_close_to_tell": 1}, "mean_difference": 0.0, "mean_absolute_difference_as_percent_of_the_mean_size": 2.4, "mean_absolute_difference_in_changes_between_members_as_percent_of_their_mean_size": null}, "RPBE against rev-vdW-DF2": {"on_each_member's_sign": {"agree": 2, "disagree": 0}, "on_each_pair's_order": {"agree": 0, "disagree": 0, "too_close_to_tell": 1}, "mean_difference": 0.055, "mean_absolute_difference_as_percent_of_the_mean_size": 30.0, "mean_absolute_difference_in_changes_between_members_as_percent_of_their_mean_size": null}}}, {"quantity": "the barrier, as the rise from the reactants to the highest of them, the top and the products, in eV", "methods_and_checks": ["Plane-wave PAW DFT. rev-vdW-DF2 made the structures and vibrations, from starts that learned potentials proposed, and r²SCAN+rVV10, optB88-vdW and RPBE are single points on those structures. optB88-vdW is close kin to rev-vdW-DF2, so their agreement shows little, and RPBE has no dispersion, so it binds large fragments too weakly. A star marks what is adsorbed. Each fragment is alone in its cell on a clean face, where a film that grows is crowded and rough. Energies are electronic, with no zero-point energy unless they say so. Against 15 barriers of small molecules on Ru, Rh, Ir and NiAl, derived from measurements (three are those of functionals that match molecular beams, one of them RPBE), the mean absolute error was 0.41 eV (46% of the mean size) in rev-vdW-DF2, 0.50 (55%) in r²SCAN+rVV10, 0.35 (39%) in optB88-vdW and 0.16 (18%) in RPBE. On average rev-vdW-DF2 put the 7 from the gas 0.56 eV (77%) too low, the 5 splittings on the surface 0.29 eV (31%) too low and the 3 recombinations 0.28 eV (22%) too high. In rev-vdW-DF2, 29 differences between them of over 0.2 eV (0.87 on average) were 58% off, and 86% had the right sign. So rev-vdW-DF2 missed our pass mark (0.2 eV and 25%, with differences under 50% off and 85% right in sign). RPBE met it. Trends between faces are barely tested. No measured case had a halogen, a precursor or a large ligand, or was on Mo or a silicide."], "members": [{"member": "Cu(111)", "rev-vdW-DF2": 0.89, "r²SCAN+rVV10": 1.04, "optB88-vdW": 0.93, "RPBE": 1.09}, {"member": "Pt(111)", "rev-vdW-DF2": 1.49, "r²SCAN+rVV10": 1.74, "optB88-vdW": 1.46, "RPBE": 1.43}], "agreement": {"margin": 0.05, "all methods but RPBE": {"on_each_member's_sign": {"agree": 2, "disagree": 0}, "on_each_pair's_order": {"agree": 1, "disagree": 0}}, "all methods": {"on_each_member's_sign": {"agree": 2, "disagree": 0}, "on_each_pair's_order": {"agree": 1, "disagree": 0}}, "r²SCAN+rVV10 against rev-vdW-DF2": {"on_each_member's_sign": {"agree": 2, "disagree": 0}, "on_each_pair's_order": {"agree": 1, "disagree": 0}, "mean_difference": 0.2, "mean_absolute_difference_as_percent_of_the_mean_size": 16.8, "mean_absolute_difference_in_changes_between_members_as_percent_of_their_mean_size": 16.7}, "optB88-vdW against rev-vdW-DF2": {"on_each_member's_sign": {"agree": 2, "disagree": 0}, "on_each_pair's_order": {"agree": 1, "disagree": 0}, "mean_difference": 0.005, "mean_absolute_difference_as_percent_of_the_mean_size": 2.9, "mean_absolute_difference_in_changes_between_members_as_percent_of_their_mean_size": 11.7}, "RPBE against rev-vdW-DF2": {"on_each_member's_sign": {"agree": 2, "disagree": 0}, "on_each_pair's_order": {"agree": 1, "disagree": 0}, "mean_difference": 0.07, "mean_absolute_difference_as_percent_of_the_mean_size": 10.9, "mean_absolute_difference_in_changes_between_members_as_percent_of_their_mean_size": 43.3}}}]}